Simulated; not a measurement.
{"material": "amorphous SiO₂/largely crystalline HfO₂ with an oxide layer of Eu", "family": "dipole layers between amorphous silica and largely crystalline hafnia", "design": {"dopant": "Eu", "codopant": null, "share": 50}, "added_cations_1e14_per_cm2": {"Eu": 7.26}, "method": "Learned potentials made this structure. NEP89 quenched the two films, and PET-MAD relaxed them, and then, with every mass set to 25 u, melted the middle of the stack at 5000 K, held it at 3200 K for 4.5 ps, cooled it to 1400 K in 9 ps and then to 100 K, and relaxed it. r²SCAN in VASP at 420 eV (PAW, Γ point, dipole correction) then relaxed it for up to 12 steps, towards 0.12 eV/Å. Atoms tagged 0 stayed where the potentials put them, and those tagged 2 moved as one body. A threshold shift is the vacuum step of a blank, which is the same stack with a layer of HfO₂, less this stack's. The learned potential is poor for open 4f shells, so it melted Y in place of Eu, and only the DFT relaxation tells the two apart. There Eu is trivalent, with its 4f electrons held in the core, so their levels are left out of the gap. Our DFT code has no PAW file of Eu, Gd or Yb with 4f in the core, so VASP calculated these cells. The undoped ones are our DFT code's.", "check_against_measurements": "This method missed its check: for six elements, differences between mean shifts were 0.32 V off, where 0.25 was allowed and predicting no change gives 0.44. That supports a large change's direction, and not its size. The other quantities are unchecked. No measured shift was compared for Eu.", "limits": "There is no silicon channel, gate metal or fixed charge, and the layer was put at the interface by hand. The potentials have no explicit long-range electrostatics. PET-MAD's energies favour large dipoles more than r²SCAN's do, so it probably exaggerates differences between layers. The slab's free faces can set its gap. The melt's height is fixed by an assumed volume for each oxide, which the added thickness mostly repeats.", "note": "This is one small glass. Its step scatters from glass to glass by 0.6 to 1.2 V, depending on the layer, so only the mean of many is a prediction. A state's shares are of its weight inside VASP's PAW spheres, and another division would give other shares.", "zero_of_the_shifts": "The blank only adds HfO₂ to HfO₂, which should shift nothing, yet its vacuum step lies 0.26 ± 0.05 V from that of the stack with no layer, for an unknown cause. So the zero of these shifts is unsure by about that much, and those from the blank were mostly more negative than the measured ones.", "threshold_shift_of_all_cells_V": {"mean": -0.406, "standard_error": 0.071, "cells": 128, "mean_from_the_stack_with_no_layer": -0.141}, "r2SCAN": {"vacuum_step_hafnia_less_silica_eV": -0.55, "slab_gap_eV": 3.914, "highest_filled_state_shares": {"O": 0.83, "Si": 0.0, "Hf": 0.01, "Eu": 0.16}, "lowest_empty_state_shares": {"O": 0.22, "Si": 0.02, "Hf": 0.46, "Eu": 0.3}, "threshold_shift_V": -0.815, "largest_force_left_eV_per_angstrom": 0.105, "dopants": {"Eu": {"effective_coordination_number": 5.71, "oxygen_bond_angstrom": 2.339, "share_of_its_oxygens_on_Si": 0.51, "share_of_its_oxygens_on_Hf": 0.6}}, "Si_O_Si_bridges": 41, "oxygens_on_one_Si": 15, "O_O_bonds": 0}, "structure_from_the_learned_potentials": {"cell_angstrom": [10.5, 10.5, 29.0], "elements": "O O O O O Si Si O Si Si Si Si O O O O O O Si O O O Si O Si Si O Si Si O O O O O O Si O O O O Si O O O O Si Si Si O O O Si Si Si O O O O O O O Si O O O Si O O Si Si O O Hf O O O Hf Hf O O O O Hf O O Hf O O Hf O Hf O O O Hf O O O O O Hf Hf O O O O O O O Hf O O O O O O O Hf Hf Hf Hf O O O O O Hf O O Hf Hf O O Hf Hf O O Hf Hf O Hf Hf O O Eu O O Eu O O O Eu Eu O O O Eu Eu O O Eu O O Eu", "tags": "00011101110100101100001110110011101000110001010010101100001001111000111112211211212111211122221112222112222221121112112221112222221211211211122111111111111111111111", "positions_angstrom": [[0.65, 7.372, 8.463], [7.923, 1.244, 8.692], [8.606, 9.774, 5.678], [6.552, 9.447, 12.175], [2.818, 9.272, 10.381], [7.615, 6.906, 9.817], [7.054, 9.508, 6.121], [6.334, 7.768, 10.299], [8.089, 2.82, 9.102], [6.066, 0.419, 11.53], [3.577, 5.791, 7.053], [0.599, 0.209, 14.771], [9.646, 9.429, 7.986], [1.666, 3.479, 5.126], [9.024, 7.666, 10.02], [0.365, 2.667, 7.225], [8.906, 5.9, 15.264], [6.03, 4.207, 12.289], [6.63, 6.561, 6.856], [2.725, 1.775, 6.748], [2.504, 6.864, 6.454], [7.392, 6.573, 8.301], [2.158, 2.735, 11.71], [1.954, 1.214, 11.086], [5.968, 7.972, 11.844], [6.426, 0.661, 8.429], [5.825, 0.382, 9.922], [8.586, 4.18, 15.02], [10.016, 9.482, 6.418], [9.395, 3.806, 5.354], [9.106, 2.95, 10.328], [10.15, 3.637, 15.022], [4.661, 0.767, 12.235], [0.58, 0.2, 6.235], [6.571, 3.216, 9.736], [1.262, 1.297, 7.238], [8.175, 3.65, 7.667], [7.003, 2.709, 5.427], [7.482, 5.484, 10.593], [4.362, 8.102, 12.104], [0.353, 3.848, 6.078], [1.536, 0.612, 8.666], [5.041, 6.431, 7.145], [6.576, 6.782, 12.726], [3.737, 4.37, 6.308], [2.84, 7.988, 11.413], [5.783, 1.675, 5.737], [3.136, 2.977, 5.743], [8.341, 4.557, 13.274], [4.432, 2.27, 5.01], [3.287, 2.95, 12.868], [7.929, 3.869, 6.08], [3.188, 5.184, 10.034], [1.674, 10.444, 10.124], [6.676, 9.743, 7.694], [6.801, 7.912, 5.952], [5.627, 1.62, 7.371], [6.175, 0.134, 5.295], [2.644, 6.505, 10.825], [0.434, 5.36, 6.695], [0.163, 8.031, 6.001], [10.17, 8.484, 9.192], [0.334, 9.494, 10.291], [4.803, 5.133, 10.221], [0.723, 9.132, 15.177], [0.928, 6.899, 6.908], [2.892, 5.455, 8.485], [7.207, 5.324, 5.97], [6.2, 4.471, 10.646], [6.845, 5.294, 13.289], [6.346, 5.176, 14.796], [8.126, 4.125, 16.662], [4.922, 6.637, 18.972], [1.483, 0.242, 21.978], [10.227, 8.347, 23.988], [4.196, 2.77, 15.487], [2.192, 7.78, 16.56], [3.23, 1.659, 22.461], [6.575, 7.886, 18.042], [10.178, 1.771, 20.428], [6.732, 0.289, 23.932], [7.004, 0.164, 16.631], [10.228, 6.907, 22.464], [3.344, 9.499, 15.892], [3.04, 2.238, 18.083], [8.347, 7.472, 19.448], [4.979, 8.022, 22.174], [4.442, 10.392, 18.207], [2.466, 0.35, 17.348], [1.087, 1.139, 16.087], [4.98, 9.495, 23.563], [8.491, 5.493, 21.978], [3.23, 0.289, 23.934], [8.476, 8.019, 22.176], [7.336, 2.169, 16.848], [8.788, 6.448, 17.872], [6.637, 6.829, 20.286], [6.726, 8.348, 23.99], [4.979, 2.773, 22.171], [6.731, 5.538, 23.933], [4.98, 4.244, 23.561], [1.506, 2.382, 19.722], [7.584, 2.652, 14.791], [10.232, 5.538, 23.938], [3.23, 5.54, 23.936], [3.23, 8.349, 23.988], [8.491, 0.242, 21.978], [1.482, 5.492, 21.979], [10.232, 0.287, 23.936], [3.988, 3.877, 17.179], [0.812, 4.102, 19.036], [8.48, 2.77, 22.176], [3.136, 7.222, 20.232], [10.374, 7.063, 20.286], [6.612, 8.026, 15.469], [1.479, 8.02, 22.177], [4.064, 7.565, 17.369], [5.483, 9.27, 16.574], [3.228, 6.91, 22.463], [6.727, 6.909, 22.464], [1.48, 9.494, 23.563], [2.214, 4.279, 16.412], [5.591, 5.366, 17.48], [1.851, 0.698, 13.828], [4.984, 0.246, 21.977], [10.232, 3.098, 23.985], [8.48, 9.493, 23.563], [6.728, 3.099, 23.987], [1.482, 2.77, 22.174], [1.482, 4.244, 23.563], [1.745, 5.769, 19.723], [3.232, 3.098, 23.987], [1.289, 0.587, 18.993], [7.181, 6.336, 16.49], [6.729, 1.66, 22.462], [5.413, 10.407, 14.669], [9.19, 9.356, 19.458], [8.483, 4.244, 23.562], [4.911, 1.404, 19.358], [6.736, 1.296, 20.215], [8.622, 0.752, 19.75], [10.231, 1.657, 22.461], [4.981, 5.495, 21.977], [3.314, 1.893, 20.451], [1.017, 9.074, 19.989], [7.181, 1.356, 12.258], [0.796, 3.093, 12.518], [3.546, 9.892, 13.644], [9.685, 0.679, 14.124], [2.483, 3.818, 10.516], [1.193, 6.511, 15.408], [0.077, 5.148, 16.842], [9.18, 2.503, 12.484], [8.814, 8.426, 13.506], [5.678, 2.602, 17.949], [3.542, 4.979, 19.013], [1.848, 2.958, 14.676], [0.031, 7.444, 13.834], [1.926, 8.26, 12.698], [1.638, 9.088, 17.915], [7.693, 9.919, 14.292], [8.752, 1.73, 18.081], [1.335, 6.599, 18.017], [5.342, 2.359, 13.721]]}, "structure_after_r2SCAN": {"cell_angstrom": [10.5, 10.5, 29.0], "elements": "O O O O O Si Si O Si Si Si Si O O O O O O Si O O O Si O Si Si O Si Si O O O O O O Si O O O O Si O O O O Si Si Si O O O Si Si Si O O O O O O O Si O O O Si O O Si Si O O Hf O O O Hf Hf O O O O Hf O O Hf O O Hf O Hf O O O Hf O O O O O Hf Hf O O O O O O O Hf O O O O O O O Hf Hf Hf Hf O O O O O Hf O O Hf Hf O O Hf Hf O O Hf Hf O Hf Hf O O Eu O O Eu O O O Eu Eu O O O Eu Eu O O Eu O O Eu", "tags": "00011101110100101100001110110011101000110001010010101100001001111000111112211211212111211122221112222112222221121112112221112222221211211211122111111111111111111111", "positions_angstrom": [[0.65, 7.372, 8.463], [7.923, 1.244, 8.692], [8.606, 9.774, 5.678], [6.396, 9.623, 12.183], [2.805, 9.369, 10.402], [7.599, 6.977, 9.809], [7.054, 9.508, 6.121], [6.354, 7.907, 10.268], [8.078, 2.838, 9.11], [5.975, 0.593, 11.519], [3.577, 5.791, 7.053], [0.545, 0.524, 14.758], [9.646, 9.429, 7.986], [1.666, 3.479, 5.126], [9.028, 7.69, 10.015], [0.365, 2.667, 7.225], [8.756, 6.298, 15.279], [6.014, 4.369, 12.32], [6.63, 6.561, 6.856], [2.725, 1.775, 6.748], [2.504, 6.864, 6.454], [7.392, 6.573, 8.301], [2.076, 2.837, 11.719], [1.835, 1.306, 11.1], [5.921, 8.136, 11.799], [6.426, 0.661, 8.429], [5.797, 0.462, 9.91], [8.483, 4.558, 15.058], [10.016, 9.482, 6.418], [9.395, 3.806, 5.354], [9.101, 3.005, 10.313], [10.057, 4.051, 15.056], [4.55, 0.976, 12.146], [0.58, 0.2, 6.235], [6.572, 3.288, 9.766], [1.262, 1.297, 7.238], [8.175, 3.65, 7.667], [7.003, 2.709, 5.427], [7.452, 5.58, 10.616], [4.318, 8.148, 12.056], [0.353, 3.848, 6.078], [1.536, 0.612, 8.666], [5.041, 6.431, 7.145], [6.555, 6.99, 12.702], [3.737, 4.37, 6.308], [2.8, 8.052, 11.403], [5.783, 1.675, 5.737], [3.136, 2.977, 5.743], [8.286, 4.892, 13.314], [4.432, 2.27, 5.01], [3.21, 3.121, 12.861], [7.929, 3.869, 6.08], [3.159, 5.233, 10.042], [1.637, 10.511, 10.149], [6.676, 9.743, 7.694], [6.801, 7.912, 5.952], [5.627, 1.62, 7.371], [6.175, 0.134, 5.295], [2.601, 6.572, 10.796], [0.434, 5.36, 6.695], [0.163, 8.031, 6.001], [10.18, 8.494, 9.192], [0.33, 9.509, 10.29], [4.776, 5.194, 10.235], [0.649, 9.448, 15.155], [0.928, 6.899, 6.908], [2.892, 5.455, 8.485], [7.207, 5.324, 5.97], [6.183, 4.554, 10.667], [6.755, 5.522, 13.304], [6.242, 5.471, 14.812], [7.992, 4.532, 16.688], [4.797, 7.111, 18.989], [1.34, 0.806, 21.975], [10.084, 8.911, 23.985], [4.063, 3.156, 15.564], [2.053, 8.24, 16.583], [3.087, 2.223, 22.458], [6.405, 8.349, 18.034], [10.046, 2.266, 20.428], [6.588, 0.853, 23.93], [6.812, 0.614, 16.672], [10.085, 7.471, 22.462], [3.259, 9.926, 15.915], [2.931, 2.711, 18.118], [8.218, 7.953, 19.468], [4.835, 8.586, 22.171], [4.337, 10.868, 18.245], [2.407, 0.824, 17.362], [1.034, 1.492, 16.046], [4.836, 10.059, 23.56], [8.347, 6.057, 21.976], [3.086, 0.853, 23.931], [8.333, 8.583, 22.174], [7.191, 2.596, 16.89], [8.604, 6.915, 17.887], [6.495, 7.379, 20.304], [6.582, 8.912, 23.988], [4.836, 3.337, 22.168], [6.588, 6.102, 23.93], [4.836, 4.808, 23.559], [1.376, 2.861, 19.727], [7.534, 2.995, 14.826], [10.089, 6.102, 23.935], [3.086, 6.104, 23.933], [3.087, 8.913, 23.986], [8.347, 0.806, 21.976], [1.338, 6.056, 21.976], [10.088, 0.851, 23.933], [3.882, 4.328, 17.219], [0.705, 4.601, 19.089], [8.337, 3.334, 22.173], [3.007, 7.725, 20.256], [10.192, 7.566, 20.307], [6.43, 8.422, 15.48], [1.336, 8.584, 22.175], [3.913, 8.023, 17.417], [5.349, 9.69, 16.62], [3.085, 7.474, 22.46], [6.584, 7.473, 22.462], [1.337, 10.058, 23.561], [2.127, 4.72, 16.467], [5.466, 5.833, 17.498], [1.777, 0.966, 13.784], [4.841, 0.81, 21.975], [10.088, 3.662, 23.982], [8.337, 10.057, 23.56], [6.585, 3.663, 23.984], [1.339, 3.334, 22.171], [1.339, 4.808, 23.56], [1.642, 6.265, 19.757], [3.089, 3.662, 23.985], [1.155, 1.109, 18.94], [7.044, 6.746, 16.499], [6.586, 2.224, 22.46], [5.283, 10.824, 14.649], [8.989, 9.854, 19.452], [8.34, 4.808, 23.56], [4.779, 1.886, 19.405], [6.601, 1.824, 20.238], [8.475, 1.247, 19.797], [10.088, 2.221, 22.459], [4.838, 6.059, 21.974], [3.173, 2.388, 20.464], [0.871, 9.582, 19.968], [7.096, 1.5, 12.286], [0.729, 3.3, 12.495], [3.431, 10.09, 13.584], [9.626, 1.016, 14.14], [2.44, 3.869, 10.492], [1.088, 6.901, 15.49], [-0.049, 5.562, 16.938], [9.086, 2.769, 12.557], [8.724, 8.772, 13.451], [5.554, 3.068, 17.994], [3.419, 5.47, 19.035], [1.768, 3.339, 14.706], [-0.101, 7.648, 13.793], [1.873, 8.348, 12.672], [1.541, 9.601, 17.886], [7.592, 10.285, 14.288], [8.599, 2.175, 18.107], [1.192, 7.132, 18.088], [5.229, 2.542, 13.797]]}, "run_times": ["melt and quench of 2 cells with the learned potential PET-MAD, 64 runs (164 atoms): 2,331 to 5,099 s each on 4 vCPUs (AMD EPYC, Intel Xeon).", "r²SCAN relaxation in VASP, 128 runs (164 atoms): 930 to 4,250 s each on 16 vCPUs (AMD EPYC, Intel Xeon).", "HSE06 single point in VASP, 4 runs (164 atoms): 1,273 to 1,551 s each on 16 vCPUs (AMD EPYC)."]}